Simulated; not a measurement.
{"formula": "Sr3MgCoO6", "space_group": "C2/c", "property": "lattice thermal conductivity", "of": {"temperature_K": 600}, "method": {"name": "the phonons' Boltzmann equation with three-phonon, four-phonon and isotope scattering but none by spins, and wave-like tunnelling between branches, on forces from r²SCAN+U", "program": "The DFT code, phono3py 4.13 and FourPhonon 1.3, with our own scripts for the force constants", "known_error": "Our test against measurement left out runs that failed such a check."}, "notes": ["The crystal is taken as perfectly ordered, and any mixing of its elements on one kind of site, as in a solid solution, would usually lower the conductivity, and greatly if their masses differ widely.", "The forces are those of the ferromagnetic state that was calculated, at 0 K. Heat that the spins carry is left out, and so is their scattering of phonons. That scattering would lower the lattice's part, above all where the spins are disordered. In our test at 300 K, MnF₂, MnO and MnTe, and NiO and Fe₂O₃ with a U, came out at 0.7 to 1.4 times their measured conductivities, but Cr₂O₃ at 3.4 times.", "An element's sites are numbered in the order in which the structure lists them.", "Wavevectors q are in the reciprocal axes of the conventional cell.", "The remaining notes are on the crystal's structure and ground state.", "The crystal's structure is within 0.1 Å of space group R-3c.", "In our tests on oxides, the gap in r²SCAN with a U missed measured ones by 0.5 eV on average, and was about as often too wide as too narrow.", "r²SCAN+U can choose the wrong magnetic order, or give one to a crystal that really has none.", "With a U, an order of the d orbitals can distort a crystal far more than it really does."], "caution": "Some of these results are doubtful; see the notes after them.", "structure": {"cell": {"a": 9.005, "b": 9.539, "c": 6.595, "beta": 94.61}, "sites": [["Sr", "4e", 0, 0.1153, 0.25], ["Sr", "8f", 0.1832, 0.4325, 0.3844], ["Mg", "4e", 0, 0.7488, 0.25], ["Co", "4c", 0.25, 0.25, 0], ["O", "8f", 0.0681, 0.3442, 0.038], ["O", "8f", 0.13, 0.0935, 0.9116], ["O", "8f", 0.223, 0.3138, 0.722]], "relaxed_in": "r²SCAN+U (U = 2.3 eV on Co)", "starting_structure": "a guess, made by putting other elements into another crystal's structure, and relaxing or resizing it with learned potentials"}, "values": {"conductivity_W_per_m_K": null}, "ground_state": {"method": "r²SCAN+U", "program": "dft", "energy_above_hull_meV_per_atom": 0, "magnetic_order": "ferromagnetic", "kind_of_order_is_decided_in_this_method": false}, "notes_on_the_results": {"notes": ["Those differ slightly, which adds to the error of any difference between the runs, and can by itself fail a check.", "The conductivity isn't settled, since the fitted force constants miss the cubic forces by 26.9%, where the limit is 25%. That is a failure of the fit, which in a magnet or a metal can come of the electrons changing their state as the atoms move.", "The solution itself came to 3.30 W/(m K), as a mean over directions. That and the figures below may be far off, and count as no values. The force constants were fitted to the forces in 70 randomly displaced supercells, with Born charges found by perturbation theory with PBEsol+U, on the crystal as relaxed in that, with a U of 3.32 eV on Co.", "By direction, the solution came to 3.64 W/(m K) along a, 2.85 along b and 3.33 along c, and its principal values are 2.85, 2.94 and 4.12. The lowest lies along b.", "The heat capacity is 3.05 MJ/(m³ K). In displacements as large as classical thermal motion's, the cubic forces are 19% of the harmonic ones. The strongest bonds set that figure, which says little of a loosely held atom. Over all the modes, most of which carry little heat, the phonons' widths are on average 4.5% of their frequencies. Four-phonon collisions make 6% of the scattering of those that carry the heat.", "Half of the heat is carried by phonons below 76 cm⁻¹, and nine tenths below 253, in a spectrum that reaches 617. Half is carried by free paths of over 14 nm, in modes that hold 0.73% of the heat capacity. Half is carried by phonons that are faster than 3.5 km/s, and half by those that live longer than 3.4 ps. These medians follow whichever modes still carry the heat, so more scattering can raise them.", "By frequency, in steps of 50 cm⁻¹ from zero, the shares of the heat are 31, 38, 12, 7, 3, 4, 1 and 2%, with 5% above 400. By branch, counted from the lowest at each wavevector, the first 6 carry 19, 29, 24, 2, 1 and 1%, and the other 60 together 24%.", "These are the 8 modes with the largest shares of the heat on this mesh of 250 wavevectors, each with its number of equivalent wavevectors, its frequency, speed and lifetime, and their joint share: branch 3 at q = (0, 1/5, 0), ×2, 45 cm⁻¹, 6.4 km/s, 16 ps, 4.1%; branch 3 at q = (1/5, 0, 0), ×2, 47 cm⁻¹, 6.5 km/s, 9.8 ps, 2.9%; branch 2 at q = (1/5, 1/5, 0), ×4, 43 cm⁻¹, 4.2 km/s, 13 ps, 2.8%; branch 2 at q = (1/5, 0, 0), ×2, 29 cm⁻¹, 4.7 km/s, 18 ps, 2.8%; branch 2 at q = (0, 0, 1/5), ×2, 42 cm⁻¹, 4.4 km/s, 12 ps, 2.4%; branch 2 at q = (0, 1/5, 1/5), ×4, 48 cm⁻¹, 4.3 km/s, 7.7 ps, 2.3%; branch 3 at q = (0, 1/5, 1/5), ×4, 74 cm⁻¹, 5.8 km/s, 4.0 ps, 2.1%; branch 3 at q = (1/5, 1/5, −1/5), ×4, 90 cm⁻¹, 6.0 km/s, 4.1 ps, 2.0%. The modes nearest Γ also stand for the longer waves that the mesh misses, so their shares, and those of the lowest frequencies, depend on the mesh.", "It would be 5% higher without four-phonon scattering, the same with one isotope of each element, and the same by relaxation times. Tunnelling between modes gives 20% of it, or 0.65 W/(m K), which is left out of the shares of the heat above. Our own correction for the longest sound waves, which phono3py's mesh samples poorly, gives 13% of the conductivity. In grains of 100 nm, whose walls scatter every phonon, it is 2.80 W/(m K), or 85% as much. That includes 0.65 W/(m K) of tunnelling, which was calculated again with the walls' scattering added to the modes' widths. Of the heat in those grains, tunnelling aside, half is carried below 85 cm⁻¹ and nine tenths below 254, and the lowest three branches carry 66%. With tunnelling, the conductivity within such a grain is 3.14 W/(m K) along a, 2.32 along b and 2.83 along c. Tunnelling isn't calculated again for the mean values without four-phonon scattering and with one isotope of each element, but is held at 0.65 W/(m K).", "By the fitted force constants, the lowest optical mode at Γ is 123 cm⁻¹, with 99% of its kinetic energy on Sr (64% on Sr2 and 35% on Sr1); and the lowest mode of the waves that double the cell, at q = (0, 0, 1/2), is 82 cm⁻¹, moving the atoms mostly along b, with 70% of its kinetic energy on Sr (45% on Sr2 and 25% on Sr1) and 16% on O. A mode can be low because its atoms are heavy, so these shares needn't show which atom is held most loosely.", "At 600 K its phonons are strongly damped. Heat then also shifts their frequencies, which is left out, and can change the value by a third or more.", "A separate calculation of its harmonic spectrum, by frozen waves, found no imaginary mode at its own wavevectors.", "The remaining notes are on the crystal's structure and ground state.", "The crystal's relaxation began in space group R-3c with 22 atoms in the primitive cell, and didn't keep that symmetry.", "The magnetic order is undecided, since the lowest states are too close to rank with confidence.", "The gap depends on the order: in r²SCAN+U and on the same k-points, another state, with opposed spins and no net moment, has a gap that is 0.15 eV wider."]}, "run_times": {"this_property": ["Drawing of randomly displaced supercells: 3 s on 4 vCPUs (Intel Xeon).", "r²SCAN+U single point, 69 runs (spin-polarised): from 47 s (66 atoms, 2×2×2 k-mesh) to 12 min (110 atoms, 12 k-points) on 16 vCPUs, summing to 4.8 h.", "r²SCAN+U single point, with its SCF unconverged, 4 runs (spin-polarised): from 6.6 min (110 atoms, 4 k-points) to 25 min (110 atoms, 2×2×2 k-mesh) on 16 vCPUs (AMD EPYC), summing to 62 min.", "r²SCAN+U single point, 4 runs (spin-polarised): from 25 min (88 atoms, 2×2×2 k-mesh) to 70 min (110 atoms, 2×2×2 k-mesh) on 32 vCPUs, summing to 3.0 h.", "r²SCAN+U single point (88 atoms, 4 k-points, spin-polarised): 24 min on 16 vCPUs (AMD EPYC).", "PBEsol+U single point, 4 runs (22 atoms, spin-polarised): from 11 s (24 k-points, light settings) to 20 s (36 k-points) on 4 vCPUs (AMD EPYC), summing to 63 s.", "PBEsol+U search for the lowest filling of the orbitals, 2 runs (22 atoms, 12 k-points, spin-polarised, light settings): 15 s to 3.4 min each on 4 vCPUs (AMD EPYC).", "PBEsol+U relaxation, 2 runs (22 atoms, spin-polarised): 17 s (36 k-points, 6 steps) and 26 s (144 k-points, 2 steps) on 16 vCPUs (AMD EPYC).", "PBEsol+U single point with band energies, 2 runs (22 atoms, 144 k-points, spin-polarised): 24 s (bands at 57 k-points) and 35 s (bands at 91 k-points) on 16 vCPUs (AMD EPYC).", "PBEsol+U DFPT permittivity and Born charges with their ground state (22 atoms, 96 k-points, further k-points of its own for the field's response, spin-polarised): 4.6 min on 16 vCPUs (AMD EPYC).", "phono3py and FourPhonon, phonon Boltzmann transport with three-phonon scattering and randomly sampled four-phonon processes, after a fit of force constants to given forces (22 atoms, 250 three-phonon q-points): 6.1 min on 16 vCPUs (AMD EPYC).", "Together these used 198 vCPU-hours."]}}